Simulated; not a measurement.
{"formula": "Ca2VO4", "space_group": "Pbam", "property": "dielectric response", "method": {"name": "r²SCAN+U (U = 1 eV on V) finite displacements for the vibrations and the Born charges, by forces and Berry phases, and HSE06 perturbation theory for the electronic permittivity, at 0 K, in its magnetic order", "program": "dft", "known_error": "In our tests of this method on magnetic insulators in which HSE06 gave a value, most of them with a U, the electronic permittivity was typically 5% from the measured one (12 crystals, whose mean errors reached 10%), and the static one typically 7% (15, many measured at room temperature, whose mean errors reached 21%)."}, "notes": ["Perturbation theory here doesn't take r²SCAN with spin, so the electronic permittivity is HSE06's, on the same structure.", "The indices and the reflectance, at normal incidence, hold well below the gap and above the vibrations, and the polarisability is by Clausius and Mossotti's relation. A single permittivity is a mean over directions, and the single index and the reflectance follow from the mean electronic permittivity. The principal indices are listed lowest first, and the birefringence is their spread.", "Tensors have x along a and y in the plane of a and b, and a Born tensor is that of the atom at its site's listed position, with a row for each direction of the field. An element's sites are numbered in the structure's order.", "The listed frequencies are harmonic, at Γ and transverse, with each degenerate set given once, and a negative one is imaginary. Stability away from Γ wasn't calculated.", "The remaining notes are on the crystal's structure and ground state.", "r²SCAN+U can choose the wrong magnetic order, or give one to a crystal that really has none.", "A U can give moments to a compound with one d electron that really has none, as it does the metal SrVO₃, and VO₂, whose ions really pair."], "caution": "The crystal's structure or ground state is in some doubt; see the notes after the results.", "values": {"static_permittivity": null, "electronic_permittivity": 4.16, "ionic_permittivity": null, "refractive_index": 2.04, "principal_refractive_indices": [1.95, 2.049, 2.114], "birefringence": 0.165, "reflectance_below_the_gap": 0.117, "electronic_polarisability_Å3_per_formula_unit": 10.2, "static_permittivity_tensor": null, "electronic_permittivity_tensor": [[3.8, 0, 0], [0, 4.2, 0], [0, 0, 4.47]], "born_charges_e": [{"site": "Ca", "mean": 2.46, "tensor": [[2.74, 0.21, 0], [0.72, 2.54, 0], [0, 0, 2.08]]}, {"site": "V", "mean": 4.78, "tensor": [[3.1, -0.67, 0], [-0.9, 5.23, 0], [0, 0, 6.0]]}, {"site": "O1", "mean": -2.39, "tensor": [[-2.3, -0.35, 0], [-0.3, -1.85, 0], [0, 0, -3.02]]}, {"site": "O2", "mean": -2.46, "tensor": [[-1.99, 0.52, 0], [0.71, -3.31, 0], [0, 0, -2.07]]}], "infrared_active_frequencies_cm-1": [-109, 158, 166, 210, 251, 274, 286, 314, 378, 414, 424, 443, 456, 457, 485, 570, 713], "permittivity_that_each_adds": null, "other_optical_frequencies_cm-1": [-90, 156, 159, 205, 205, 235, 244, 246, 312, 329, 345, 347, 349, 421, 424, 440, 442, 470, 495, 540, 670, 699], "highest_polar_longitudinal_frequency_cm-1": 780}, "structure": {"cell": {"a": 5.657, "b": 9.229, "c": 3.188}, "sites": [["Ca", "4g", 0.0807, 0.3203, 0], ["V", "2b", 0, 0, 0.5], ["O", "4g", 0.2173, 0.0499, 0], ["O", "4h", 0.1223, 0.8149, 0.5]], "relaxed_in": "r²SCAN+U (U = 1 eV on V)", "starting_structure": "a calculated one from the Open Quantum Materials Database"}, "ground_state": {"method": "r²SCAN+U", "program": "dft", "energy_above_hull_meV_per_atom": 24, "magnetic_order": "ferromagnetic", "kind_of_order_is_decided_in_this_method": false}, "notes_on_the_results": {"notes": ["The static permittivity is too unsure to count as a result. A vibration at Γ is imaginary, at 109i cm⁻¹, so in r²SCAN+U the crystal would distort, unless zero-point motion or heat holds it. The ions' response holds only at a minimum. Moving the atoms along the vibration at 109i cm⁻¹ would lower the space group to Pba2. From the electrons and the real vibrations alone, the static permittivity would be 11.8 along a, 17.2 along b and 13.7 along c, with a mean of 14.3.", "The lowest optical vibration's kinetic energy is 72% V and 19% O, and the highest one's 64% O and 35% V.", "By site, the lowest vibration's kinetic energy is 72% V and 13% O1.", "The structure's symmetry forbids piezoelectricity.", "For comparison, the crystal was relaxed again and calculated wholly in PBEsol, with a U of 2.4 eV on V. Its volume there is 1.4% smaller. That gives a mean electronic permittivity of 4.88 and no firm static one, with the lowest vibration at 63i cm⁻¹. That relaxation, and any run in PBEsol with phonons or Berry phases, count in this record's times, but not in its values.", "The remaining notes are on the crystal's structure and ground state.", "Another structure of this formula, one built by analogy with a form of Ca₂MnO₄, in space group I4_1/acd, lies 12 meV per atom below the crystal.", "The magnetic order is undecided, since the lowest states are too close to rank with confidence."]}, "run_times": {"this_property": ["r²SCAN+U finite-difference Γ-point phonons with their ground state (14 atoms, 135 k-points, spin-polarised): 3.7 min on 16 vCPUs (AMD EPYC).", "r²SCAN+U single point with Berry-phase polarisation (14 atoms, 180 k-points, spin-polarised): 67 s on 4 vCPUs (AMD EPYC).", "r²SCAN+U single point with Berry-phase polarisation, 14 runs (14 atoms, 180 k-points, spin-polarised): 25 to 48 s each on 16 vCPUs (AMD EPYC), summing to 8.8 min.", "HSE06 single point (14 atoms, 24 k-points, spin-polarised): 48 s on 16 vCPUs (AMD EPYC).", "HSE06 DFPT permittivity and Born charges with their ground state (14 atoms, 24 k-points, spin-polarised): 7.5 min on 16 vCPUs (AMD EPYC).", "PBEsol+U single point, 5 runs (14 atoms, spin-polarised): from 10 s (30 k-points, light settings) to 14 s (60 k-points) on 4 vCPUs (AMD EPYC), summing to 61 s.", "PBEsol+U search for the lowest filling of the orbitals, 2 runs (14 atoms, 20 k-points, spin-polarised, light settings): 7 to 22 s each on 4 vCPUs (AMD EPYC).", "PBEsol+U relaxation (14 atoms, 60 k-points, spin-polarised, 6 steps): 23 s on 4 vCPUs (AMD EPYC).", "PBEsol+U single point with band energies, 3 runs (14 atoms, 240 k-points, spin-polarised): from 10 s (bands at 35 k-points) to 15 s (bands at 89 k-points) on 16 vCPUs (AMD EPYC), summing to 37 s.", "PBEsol+U DFPT Γ-point phonons, permittivity and Born charges with their ground state (14 atoms, 135 k-points, spin-polarised): 3.1 min on 16 vCPUs (AMD EPYC).", "Together these used 6.7 vCPU-hours."]}}